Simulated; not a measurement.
{"formula": "Pd5SiSb", "space_group": "P4/mmm", "property": "Mössbauer parameters", "of": {"nucleus": "121Sb"}, "method": {"name": "r²SCAN", "program": "dft", "known_error": "In our tests its isomer shifts missed 16 measured ones by 0.5 mm/s on average, and its quadrupole couplings missed 83 measured ones of various elements, three of them Sb's, by 10% in the median."}, "notes": ["The parameters are for atoms at rest. Velocities are for the γ ray of 37.13 keV. The coupling is eQVzz, for the ground level's tabulated quadrupole moment Q of −543 mb (Stone, IAEA, INDC(NDS)-0833, 2021).", "The isomer shift is against InSb, from the density at the nucleus by a straight line that is fitted to the measured shifts of 16 sites. In our tests that line put InSb itself at +0.47 mm/s, and not at zero. How well it ranks similar crystals hasn't been tested.", "Spin–orbit coupling is left out, which can move the gradients at and beside Sb. In our tests it moved some heavy elements' by next to nothing, and Bi's in Bi₂Se₃ by over half."], "structure": {"cell": {"a": 3.979, "c": 6.982}, "sites": [["Pd", "1a", 0, 0, 0], ["Pd", "4i", 0, 0.5, 0.2974], ["Si", "1b", 0, 0, 0.5], ["Sb", "1c", 0.5, 0.5, 0]], "relaxed_in": "r²SCAN", "starting_structure": "a calculated one from the Alexandria database"}, "values": {"sites": {"Sb": {"isomer_shift_mm_per_s": 0.86, "quadrupole_coupling_mm_per_s": -2.2, "Vzz_1e21_V_per_m2": 5.01, "asymmetry": 0, "Vzz_axis": "along c"}}}, "ground_state": {"method": "r²SCAN", "program": "dft", "energy_above_hull_meV_per_atom": 3, "magnetic_order": "none"}, "notes_on_the_results": {"notes": ["By Löwdin's projections, Sb's valence shell holds 1.61 s and 3.27 p electrons, of which the p orbital along the axis of Vzz holds 1.08 electrons, and the two across it 1.10 each on average. These counts move charge from anions to cations, so they compare only between sites with like neighbours, and to about 0.03 electron. In our tests an imbalance of under 0.2 electron followed the gradient poorly. In a few test crystals an s electron was worth about −19 mm/s of shift, and a p electron +1."]}, "run_times": {"this_property": ["r²SCAN single point with electric field gradients (7 atoms, 3,584 k-points): 11 s on 16 vCPUs (AMD EPYC).", "r²SCAN single point with electric field gradients (7 atoms, 1,690 k-points): 27 s on 4 vCPUs (Intel Xeon).", "r²SCAN single point (7 atoms, 810 k-points): 16 s on 4 vCPUs (AMD EPYC).", "Together these used 5.8 vCPU-minutes."]}}